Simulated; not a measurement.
{"series": "On surfaces of AlF₃, a metal atom takes 3 I in exchange for the surface's halide", "what_changes": "the face or the site", "about": "These values are gathered from the members' own records, and the series may have further members that aren't given here. A pair of members is compared in the methods that have both. The methods disagree on it if two put it in opposite orders, each by more than any stated margin, and it's otherwise too close to tell if one is within that margin. Signs are counted likewise. A percentage is null where the mean size is within the margin. Agreement between methods doesn't show that they're right.", "quantities": [{"quantity": "the energy to take up the last ligand from its acid, in eV", "methods_and_checks": ["A model of a step in thermal atomic layer etching. Materials and reagents are varied systematically, so this pair needn't be a known or workable etch. Each value is the energy of its equation's right side less the left, so a large positive one is a very unfavourable step. What isn't in square brackets is a gas. Each gas is the one written molecule, though some would condense or form dimers, as those of Al and Ga do strongly. Plane-wave PAW DFT, with no zero-point terms. Learned potentials proposed the structures, r²SCAN+rVV10 converged them, and any other method is a single point on those. RPBE has no dispersion term, so can put a state that dispersion binds, as it does a large adsorbed molecule, far too high. This sort missed our check against the temperatures at which chlorosilanes and TiCl₄ begin to etch fluoride powders, which tests only an order. Over 17 cases, the energy of an atom's whole removal from one flat face in r²SCAN+rVV10 put 28 of 38 like pairs (74%) in the measured order, where the mark was 75% and chance gives 50%. Those cases rest on seven slabs, and no other ligand or sort of surface was tested. With two or more ligands on the atom, one search alone can miss a far lower form. "], "members": [{"member": "amorphous AlF₃", "note": "[Al with 2 I] + HI → [Al with 3 I] + HF. With 3 I, 1 of the surface's own F has gone to a new site, and that state's energy includes this, on which the methods can differ much. By a learned potential, the surface with 3 I on its Al atom and 3 F fewer is metastable by about 1.1 eV. Its own record lists a doubt.", "r²SCAN+rVV10": 1.59, "HSE06-D3(BJ)": 1.16, "rev-vdW-DF2": 1.38, "RPBE": 1.13, "ωB97M-V": 1.52}, {"member": "α-AlF₃(01-12) at its fivefold site", "note": "No reliable value was found."}, {"member": "α-AlF₃(01-12) at its sixfold site", "note": "[Al with 2 I] + HI → [Al with 3 I] + HF. By a learned potential, the surface with 3 I on its Al atom and 3 F fewer is metastable by about 2.7 eV.", "r²SCAN+rVV10": 2.25, "HSE06-D3(BJ)": 1.82, "rev-vdW-DF2": 1.94, "RPBE": 1.55, "ωB97M-V": 2.18}, {"member": "α-AlF₃(01-12) with one added AlF₃ unit", "note": "[Al with 2 I] + HI → [Al with 3 I] + HF. With 2 I, the Al atom has moved 3.3 Å from its site. By a learned potential, the surface with 2 I on its Al atom and 2 F fewer is metastable by about 0.4 eV.", "r²SCAN+rVV10": 0.61, "HSE06-D3(BJ)": 0.31, "rev-vdW-DF2": 0.56, "RPBE": 0.64, "ωB97M-V": 0.57}, {"member": "α-AlF₃(11-20)", "note": "[Al with 2 I] + HI → [Al with 3 I] + HF. With 2 I, a ligand is mainly bonded to a neighbouring Al atom. With 3 I, a ligand is mainly bonded to a neighbouring Al atom. By a learned potential, the surface with 3 I on its Al atom and 3 F fewer is metastable by about 1.3 eV.", "r²SCAN+rVV10": 0.78, "HSE06-D3(BJ)": 0.47, "rev-vdW-DF2": 0.75, "RPBE": 0.95, "ωB97M-V": 0.68}], "agreement": {"margin": 0.03, "all methods but RPBE": {"on_each_member's_sign": {"agree": 4, "disagree": 0}, "on_each_pair's_order": {"agree": 6, "disagree": 0}}, "all methods": {"on_each_member's_sign": {"agree": 4, "disagree": 0}, "on_each_pair's_order": {"agree": 6, "disagree": 0}}, "HSE06-D3(BJ) against r²SCAN+rVV10": {"on_each_member's_sign": {"agree": 4, "disagree": 0}, "on_each_pair's_order": {"agree": 6, "disagree": 0}, "mean_difference": -0.368, "mean_absolute_difference_as_percent_of_the_mean_size": 28.1, "mean_absolute_difference_in_changes_between_members_as_percent_of_their_mean_size": 8.9}, "rev-vdW-DF2 against r²SCAN+rVV10": {"on_each_member's_sign": {"agree": 4, "disagree": 0}, "on_each_pair's_order": {"agree": 6, "disagree": 0}, "mean_difference": -0.15, "mean_absolute_difference_as_percent_of_the_mean_size": 11.5, "mean_absolute_difference_in_changes_between_members_as_percent_of_their_mean_size": 17.5}, "ωB97M-V against r²SCAN+rVV10": {"on_each_member's_sign": {"agree": 4, "disagree": 0}, "on_each_pair's_order": {"agree": 6, "disagree": 0}, "mean_difference": -0.07, "mean_absolute_difference_as_percent_of_the_mean_size": 5.4, "mean_absolute_difference_in_changes_between_members_as_percent_of_their_mean_size": 3.1}, "RPBE against r²SCAN+rVV10": {"on_each_member's_sign": {"agree": 4, "disagree": 0}, "on_each_pair's_order": {"agree": 6, "disagree": 0}, "mean_difference": -0.24, "mean_absolute_difference_as_percent_of_the_mean_size": 26.0, "mean_absolute_difference_in_changes_between_members_as_percent_of_their_mean_size": 54.1}}}, {"quantity": "the energy for the atom to leave with its ligands, in eV", "methods_and_checks": ["A model of a step in thermal atomic layer etching. Materials and reagents are varied systematically, so this pair needn't be a known or workable etch. Each value is the energy of its equation's right side less the left, so a large positive one is a very unfavourable step. What isn't in square brackets is a gas. Each gas is the one written molecule, though some would condense or form dimers, as those of Al and Ga do strongly. Plane-wave PAW DFT, with no zero-point terms. Learned potentials proposed the structures, r²SCAN+rVV10 converged them, and any other method is a single point on those. RPBE has no dispersion term, so can put a state that dispersion binds, as it does a large adsorbed molecule, far too high. This sort missed our check against the temperatures at which chlorosilanes and TiCl₄ begin to etch fluoride powders, which tests only an order. Over 17 cases, the energy of an atom's whole removal from one flat face in r²SCAN+rVV10 put 28 of 38 like pairs (74%) in the measured order, where the mark was 75% and chance gives 50%. Those cases rest on seven slabs, and no other ligand or sort of surface was tested. With two or more ligands on the atom, one search alone can miss a far lower form. "], "members": [{"member": "amorphous AlF₃", "note": "[Al with 3 I] → [vacancy] + AlI₃. With 3 I, 1 of the surface's own F has gone to a new site, and that state's energy includes this, on which the methods can differ much. By a learned potential, the surface with 3 I on its Al atom and 3 F fewer is metastable by about 1.1 eV. Its own record lists a doubt.", "r²SCAN+rVV10": 2.54, "HSE06-D3(BJ)": 2.61, "rev-vdW-DF2": 2.18, "RPBE": 0.89, "ωB97M-V": 2.56}, {"member": "α-AlF₃(01-12) at its fivefold site", "note": "No reliable value was found."}, {"member": "α-AlF₃(01-12) at its sixfold site", "note": "[Al with 3 I] → [vacancy] + AlI₃. By a learned potential, the surface with 3 I on its Al atom and 3 F fewer is metastable by about 2.7 eV. In r²SCAN+rVV10 the vacancy can heal by 0.8 eV.", "r²SCAN+rVV10": 2.85, "HSE06-D3(BJ)": 2.87, "rev-vdW-DF2": 2.29, "RPBE": 0.48, "ωB97M-V": 2.82}, {"member": "α-AlF₃(01-12) with one added AlF₃ unit", "note": "[Al with 3 I] → [vacancy] + AlI₃.", "r²SCAN+rVV10": 2.72, "HSE06-D3(BJ)": 2.71, "rev-vdW-DF2": 2.24, "RPBE": 0.78, "ωB97M-V": 2.7}, {"member": "α-AlF₃(11-20)", "note": "[Al with 3 I] → [vacancy] + AlI₃. With 3 I, a ligand is mainly bonded to a neighbouring Al atom. By a learned potential, the surface with 3 I on its Al atom and 3 F fewer is metastable by about 1.3 eV. In r²SCAN+rVV10 the vacancy can heal by 0.9 eV.", "r²SCAN+rVV10": 3.17, "HSE06-D3(BJ)": 3.08, "rev-vdW-DF2": 2.45, "RPBE": 0.29, "ωB97M-V": 3.13}], "agreement": {"margin": 0.03, "all methods but RPBE": {"on_each_member's_sign": {"agree": 4, "disagree": 0}, "on_each_pair's_order": {"agree": 6, "disagree": 0}}, "all methods": {"on_each_member's_sign": {"agree": 4, "disagree": 0}, "on_each_pair's_order": {"agree": 0, "disagree": 6}}, "HSE06-D3(BJ) against r²SCAN+rVV10": {"on_each_member's_sign": {"agree": 4, "disagree": 0}, "on_each_pair's_order": {"agree": 6, "disagree": 0}, "mean_difference": -0.0025, "mean_absolute_difference_as_percent_of_the_mean_size": 1.7, "mean_absolute_difference_in_changes_between_members_as_percent_of_their_mean_size": 25.2}, "rev-vdW-DF2 against r²SCAN+rVV10": {"on_each_member's_sign": {"agree": 4, "disagree": 0}, "on_each_pair's_order": {"agree": 6, "disagree": 0}, "mean_difference": -0.53, "mean_absolute_difference_as_percent_of_the_mean_size": 18.8, "mean_absolute_difference_in_changes_between_members_as_percent_of_their_mean_size": 57.4}, "ωB97M-V against r²SCAN+rVV10": {"on_each_member's_sign": {"agree": 4, "disagree": 0}, "on_each_pair's_order": {"agree": 6, "disagree": 0}, "mean_difference": -0.0175, "mean_absolute_difference_as_percent_of_the_mean_size": 1.0, "mean_absolute_difference_in_changes_between_members_as_percent_of_their_mean_size": 9.4}, "RPBE against r²SCAN+rVV10": {"on_each_member's_sign": {"agree": 4, "disagree": 0}, "on_each_pair's_order": {"agree": 0, "disagree": 6}, "mean_difference": -2.21, "mean_absolute_difference_as_percent_of_the_mean_size": 78.4, "mean_absolute_difference_in_changes_between_members_as_percent_of_their_mean_size": 204.0}}}, {"quantity": "the energy of the whole removal from this site, in eV", "methods_and_checks": ["A model of a step in thermal atomic layer etching. Materials and reagents are varied systematically, so this pair needn't be a known or workable etch. Each value is the energy of its equation's right side less the left, so a large positive one is a very unfavourable step. What isn't in square brackets is a gas. Each gas is the one written molecule, though some would condense or form dimers, as those of Al and Ga do strongly. Plane-wave PAW DFT, with no zero-point terms. Learned potentials proposed the structures, r²SCAN+rVV10 converged them, and any other method is a single point on those. RPBE has no dispersion term, so can put a state that dispersion binds, as it does a large adsorbed molecule, far too high. This sort missed our check against the temperatures at which chlorosilanes and TiCl₄ begin to etch fluoride powders, which tests only an order. Over 17 cases, the energy of an atom's whole removal from one flat face in r²SCAN+rVV10 put 28 of 38 like pairs (74%) in the measured order, where the mark was 75% and chance gives 50%. Those cases rest on seven slabs, and no other ligand or sort of surface was tested. With two or more ligands on the atom, one search alone can miss a far lower form. "], "members": [{"member": "amorphous AlF₃", "note": "[surface] + 3 HI → [vacancy] + AlI₃ + 3 HF. Its own record lists a doubt.", "r²SCAN+rVV10": 5.35, "HSE06-D3(BJ)": 4.49, "rev-vdW-DF2": 4.7, "RPBE": 3.25, "ωB97M-V": 5.17}, {"member": "α-AlF₃(01-12) at its fivefold site", "note": "[surface] + 3 HI → [vacancy] + AlI₃ + 3 HF. In r²SCAN+rVV10 the vacancy can heal by 0.7 eV. Its own record lists a doubt.", "r²SCAN+rVV10": 6.65, "HSE06-D3(BJ)": 5.79, "rev-vdW-DF2": 5.77, "RPBE": 4.06, "ωB97M-V": 6.43}, {"member": "α-AlF₃(01-12) at its sixfold site", "note": "[surface] + 3 HI → [vacancy] + AlI₃ + 3 HF. In r²SCAN+rVV10 the vacancy can heal by 0.8 eV.", "r²SCAN+rVV10": 6.72, "HSE06-D3(BJ)": 5.86, "rev-vdW-DF2": 5.82, "RPBE": 4.15, "ωB97M-V": 6.49}, {"member": "α-AlF₃(01-12) with one added AlF₃ unit", "note": "[surface] + 3 HI → [vacancy] + AlI₃ + 3 HF.", "r²SCAN+rVV10": 4.47, "HSE06-D3(BJ)": 3.75, "rev-vdW-DF2": 3.86, "RPBE": 2.64, "ωB97M-V": 4.28}, {"member": "α-AlF₃(11-20)", "note": "[surface] + 3 HI → [vacancy] + AlI₃ + 3 HF. In r²SCAN+rVV10 the vacancy can heal by 0.9 eV.", "r²SCAN+rVV10": 5.24, "HSE06-D3(BJ)": 4.47, "rev-vdW-DF2": 4.53, "RPBE": 3.06, "ωB97M-V": 5.02}], "agreement": {"margin": 0.03, "all methods but RPBE": {"on_each_member's_sign": {"agree": 5, "disagree": 0}, "on_each_pair's_order": {"agree": 9, "disagree": 0, "too_close_to_tell": 1}}, "all methods": {"on_each_member's_sign": {"agree": 5, "disagree": 0}, "on_each_pair's_order": {"agree": 9, "disagree": 0, "too_close_to_tell": 1}}, "HSE06-D3(BJ) against r²SCAN+rVV10": {"on_each_member's_sign": {"agree": 5, "disagree": 0}, "on_each_pair's_order": {"agree": 9, "disagree": 0, "too_close_to_tell": 1}, "mean_difference": -0.814, "mean_absolute_difference_as_percent_of_the_mean_size": 14.3, "mean_absolute_difference_in_changes_between_members_as_percent_of_their_mean_size": 6.3}, "rev-vdW-DF2 against r²SCAN+rVV10": {"on_each_member's_sign": {"agree": 5, "disagree": 0}, "on_each_pair's_order": {"agree": 10, "disagree": 0}, "mean_difference": -0.75, "mean_absolute_difference_as_percent_of_the_mean_size": 13.2, "mean_absolute_difference_in_changes_between_members_as_percent_of_their_mean_size": 13.7}, "ωB97M-V against r²SCAN+rVV10": {"on_each_member's_sign": {"agree": 5, "disagree": 0}, "on_each_pair's_order": {"agree": 10, "disagree": 0}, "mean_difference": -0.208, "mean_absolute_difference_as_percent_of_the_mean_size": 3.7, "mean_absolute_difference_in_changes_between_members_as_percent_of_their_mean_size": 2.2}, "RPBE against r²SCAN+rVV10": {"on_each_member's_sign": {"agree": 5, "disagree": 0}, "on_each_pair's_order": {"agree": 10, "disagree": 0}, "mean_difference": -2.25, "mean_absolute_difference_as_percent_of_the_mean_size": 39.6, "mean_absolute_difference_in_changes_between_members_as_percent_of_their_mean_size": 33.7}}}, {"quantity": "the energy to take up the last ligand from another reagent, in eV", "methods_and_checks": ["A model of a step in thermal atomic layer etching. Materials and reagents are varied systematically, so this pair needn't be a known or workable etch. Each value is the energy of its equation's right side less the left, so a large positive one is a very unfavourable step. What isn't in square brackets is a gas. Each gas is the one written molecule, though some would condense or form dimers, as those of Al and Ga do strongly. Plane-wave PAW DFT, with no zero-point terms. Learned potentials proposed the structures, r²SCAN+rVV10 converged them, and any other method is a single point on those. RPBE has no dispersion term, so can put a state that dispersion binds, as it does a large adsorbed molecule, far too high. This sort missed our check against the temperatures at which chlorosilanes and TiCl₄ begin to etch fluoride powders, which tests only an order. Over 17 cases, the energy of an atom's whole removal from one flat face in r²SCAN+rVV10 put 28 of 38 like pairs (74%) in the measured order, where the mark was 75% and chance gives 50%. Those cases rest on seven slabs, and no other ligand or sort of surface was tested. With two or more ligands on the atom, one search alone can miss a far lower form. "], "members": [{"member": "amorphous AlF₃", "note": "[Al with 2 I] + SiI₄ → [Al with 3 I] + SiFI₃. With 3 I, 1 of the surface's own F has gone to a new site, and that state's energy includes this, on which the methods can differ much. By a learned potential, the surface with 3 I on its Al atom and 3 F fewer is metastable by about 1.1 eV. Its own record lists a doubt.", "r²SCAN+rVV10": 1.02, "HSE06-D3(BJ)": 0.79, "rev-vdW-DF2": 0.88, "RPBE": 0.64, "ωB97M-V": 0.95}, {"member": "α-AlF₃(01-12) at its fivefold site", "note": "No reliable value was found."}, {"member": "α-AlF₃(01-12) at its sixfold site", "note": "[Al with 2 I] + SiI₄ → [Al with 3 I] + SiFI₃. By a learned potential, the surface with 3 I on its Al atom and 3 F fewer is metastable by about 2.7 eV.", "r²SCAN+rVV10": 1.68, "HSE06-D3(BJ)": 1.44, "rev-vdW-DF2": 1.44, "RPBE": 1.06, "ωB97M-V": 1.6}, {"member": "α-AlF₃(01-12) with one added AlF₃ unit", "note": "[Al with 2 I] + SiI₄ → [Al with 3 I] + SiFI₃. With 2 I, the Al atom has moved 3.3 Å from its site. By a learned potential, the surface with 2 I on its Al atom and 2 F fewer is metastable by about 0.4 eV.", "r²SCAN+rVV10": 0.04, "HSE06-D3(BJ)": -0.07, "rev-vdW-DF2": 0.06, "RPBE": 0.16, "ωB97M-V": -0.01}, {"member": "α-AlF₃(11-20)", "note": "[Al with 2 I] + SiI₄ → [Al with 3 I] + SiFI₃. With 2 I, a ligand is mainly bonded to a neighbouring Al atom. With 3 I, a ligand is mainly bonded to a neighbouring Al atom. By a learned potential, the surface with 3 I on its Al atom and 3 F fewer is metastable by about 1.3 eV.", "r²SCAN+rVV10": 0.21, "HSE06-D3(BJ)": 0.1, "rev-vdW-DF2": 0.25, "RPBE": 0.46, "ωB97M-V": 0.11}], "agreement": {"margin": 0.03, "all methods but RPBE": {"on_each_member's_sign": {"agree": 3, "disagree": 1}, "on_each_pair's_order": {"agree": 6, "disagree": 0}}, "all methods": {"on_each_member's_sign": {"agree": 3, "disagree": 1}, "on_each_pair's_order": {"agree": 6, "disagree": 0}}, "HSE06-D3(BJ) against r²SCAN+rVV10": {"on_each_member's_sign": {"agree": 3, "disagree": 1}, "on_each_pair's_order": {"agree": 6, "disagree": 0}, "mean_difference": -0.172, "mean_absolute_difference_as_percent_of_the_mean_size": 23.4, "mean_absolute_difference_in_changes_between_members_as_percent_of_their_mean_size": 8.9}, "rev-vdW-DF2 against r²SCAN+rVV10": {"on_each_member's_sign": {"agree": 4, "disagree": 0}, "on_each_pair's_order": {"agree": 6, "disagree": 0}, "mean_difference": -0.08, "mean_absolute_difference_as_percent_of_the_mean_size": 14.9, "mean_absolute_difference_in_changes_between_members_as_percent_of_their_mean_size": 17.5}, "ωB97M-V against r²SCAN+rVV10": {"on_each_member's_sign": {"agree": 3, "disagree": 0, "too_close_to_tell": 1}, "on_each_pair's_order": {"agree": 6, "disagree": 0}, "mean_difference": -0.075, "mean_absolute_difference_as_percent_of_the_mean_size": 10.2, "mean_absolute_difference_in_changes_between_members_as_percent_of_their_mean_size": 2.8}, "RPBE against r²SCAN+rVV10": {"on_each_member's_sign": {"agree": 4, "disagree": 0}, "on_each_pair's_order": {"agree": 6, "disagree": 0}, "mean_difference": -0.157, "mean_absolute_difference_as_percent_of_the_mean_size": 46.4, "mean_absolute_difference_in_changes_between_members_as_percent_of_their_mean_size": 54.3}}}, {"quantity": "the energy of the whole removal from this site by that reagent, in eV", "methods_and_checks": ["A model of a step in thermal atomic layer etching. Materials and reagents are varied systematically, so this pair needn't be a known or workable etch. Each value is the energy of its equation's right side less the left, so a large positive one is a very unfavourable step. What isn't in square brackets is a gas. Each gas is the one written molecule, though some would condense or form dimers, as those of Al and Ga do strongly. Plane-wave PAW DFT, with no zero-point terms. Learned potentials proposed the structures, r²SCAN+rVV10 converged them, and any other method is a single point on those. RPBE has no dispersion term, so can put a state that dispersion binds, as it does a large adsorbed molecule, far too high. This sort missed our check against the temperatures at which chlorosilanes and TiCl₄ begin to etch fluoride powders, which tests only an order. Over 17 cases, the energy of an atom's whole removal from one flat face in r²SCAN+rVV10 put 28 of 38 like pairs (74%) in the measured order, where the mark was 75% and chance gives 50%. Those cases rest on seven slabs, and no other ligand or sort of surface was tested. With two or more ligands on the atom, one search alone can miss a far lower form. "], "members": [{"member": "amorphous AlF₃", "note": "[surface] + 3 SiI₄ → [vacancy] + AlI₃ + 3 SiFI₃. Its own record lists a doubt.", "r²SCAN+rVV10": 3.63, "HSE06-D3(BJ)": 3.37, "rev-vdW-DF2": 3.19, "RPBE": 1.81, "ωB97M-V": 3.44}, {"member": "α-AlF₃(01-12) at its fivefold site", "note": "[surface] + 3 SiI₄ → [vacancy] + AlI₃ + 3 SiFI₃. In r²SCAN+rVV10 the vacancy can heal by 0.7 eV. Its own record lists a doubt.", "r²SCAN+rVV10": 4.94, "HSE06-D3(BJ)": 4.67, "rev-vdW-DF2": 4.27, "RPBE": 2.61, "ωB97M-V": 4.71}, {"member": "α-AlF₃(01-12) at its sixfold site", "note": "[surface] + 3 SiI₄ → [vacancy] + AlI₃ + 3 SiFI₃. In r²SCAN+rVV10 the vacancy can heal by 0.8 eV.", "r²SCAN+rVV10": 5.0, "HSE06-D3(BJ)": 4.74, "rev-vdW-DF2": 4.32, "RPBE": 2.7, "ωB97M-V": 4.77}, {"member": "α-AlF₃(01-12) with one added AlF₃ unit", "note": "[surface] + 3 SiI₄ → [vacancy] + AlI₃ + 3 SiFI₃.", "r²SCAN+rVV10": 2.75, "HSE06-D3(BJ)": 2.63, "rev-vdW-DF2": 2.36, "RPBE": 1.19, "ωB97M-V": 2.56}, {"member": "α-AlF₃(11-20)", "note": "[surface] + 3 SiI₄ → [vacancy] + AlI₃ + 3 SiFI₃. In r²SCAN+rVV10 the vacancy can heal by 0.9 eV.", "r²SCAN+rVV10": 3.52, "HSE06-D3(BJ)": 3.35, "rev-vdW-DF2": 3.03, "RPBE": 1.61, "ωB97M-V": 3.3}], "agreement": {"margin": 0.03, "all methods but RPBE": {"on_each_member's_sign": {"agree": 5, "disagree": 0}, "on_each_pair's_order": {"agree": 9, "disagree": 0, "too_close_to_tell": 1}}, "all methods": {"on_each_member's_sign": {"agree": 5, "disagree": 0}, "on_each_pair's_order": {"agree": 9, "disagree": 0, "too_close_to_tell": 1}}, "HSE06-D3(BJ) against r²SCAN+rVV10": {"on_each_member's_sign": {"agree": 5, "disagree": 0}, "on_each_pair's_order": {"agree": 9, "disagree": 0, "too_close_to_tell": 1}, "mean_difference": -0.216, "mean_absolute_difference_as_percent_of_the_mean_size": 5.4, "mean_absolute_difference_in_changes_between_members_as_percent_of_their_mean_size": 6.6}, "rev-vdW-DF2 against r²SCAN+rVV10": {"on_each_member's_sign": {"agree": 5, "disagree": 0}, "on_each_pair's_order": {"agree": 10, "disagree": 0}, "mean_difference": -0.534, "mean_absolute_difference_as_percent_of_the_mean_size": 13.5, "mean_absolute_difference_in_changes_between_members_as_percent_of_their_mean_size": 13.7}, "ωB97M-V against r²SCAN+rVV10": {"on_each_member's_sign": {"agree": 5, "disagree": 0}, "on_each_pair's_order": {"agree": 10, "disagree": 0}, "mean_difference": -0.212, "mean_absolute_difference_as_percent_of_the_mean_size": 5.3, "mean_absolute_difference_in_changes_between_members_as_percent_of_their_mean_size": 2.0}, "RPBE against r²SCAN+rVV10": {"on_each_member's_sign": {"agree": 5, "disagree": 0}, "on_each_pair's_order": {"agree": 10, "disagree": 0}, "mean_difference": -1.98, "mean_absolute_difference_as_percent_of_the_mean_size": 50.0, "mean_absolute_difference_in_changes_between_members_as_percent_of_their_mean_size": 34.1}}}]}